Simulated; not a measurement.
{"title": "Co-reactant's ligand exchange, on α-cristobalite SiO₂(101) with 4.9 single silanols per nm²: first SiMe₂Cl₂ binds at O–H and loses Cl as HCl; and in this step NH₃ replaces the grafted group's Cl with NH₂, releasing HCl", "sort": "co-reactant's ligand exchange", "process": "Steps of this sort occur in a co-reactant's half-cycle of atomic layer deposition. These molecules and this surface are one of many combinations that were calculated for comparison, and need not be a working process.", "equation": "O–SiMe₂Cl* + NH₃ → O–SiMe₂(NH₂)* + HCl", "notation": "A star marks what is bound to the surface. The atoms before a grafted atom count the surface's hydrogens that its ligands have taken, and it may be bonded to more. Me is methyl.", "surface": "α-cristobalite SiO₂(101) with 4.9 single silanols per nm², carrying the product of O–H* + SiMe₂Cl₂ → O–SiMe₂Cl* + HCl. Its Si atom is bonded to one O of the face's own", "molecules": ["SiMe₂Cl₂, dichlorodimethylsilane", "NH₃, ammonia", "HCl, hydrogen chloride"], "series": [{"series": "on several surfaces: first SiMe₂Cl₂ binds at X–H and loses Cl as HCl; and in this step NH₃ replaces the grafted group's Cl with NH₂, releasing HCl", "what_changes": "the surface", "here": "α-cristobalite SiO₂(101) with 4.9 single silanols per nm²"}, {"series": "on α-cristobalite SiO₂(101) with 4.9 single silanols per nm²: first SiMe₂L₂ binds at O–H and loses L as HL; and in this step NH₃ replaces the grafted group's L with NH₂, releasing HL", "what_changes": "the ligand L", "here": "Cl"}, {"series": "on α-cristobalite SiO₂(101) with 4.9 single silanols per nm²: first a precursor of Si binds at O–H and loses Cl as HCl; and in this step NH₃ replaces the grafted group's Cl with NH₂, releasing HCl", "what_changes": "the rest of the precursor", "here": "SiMe₂Cl₂"}, {"series": "on α-cristobalite SiO₂(101) with 4.9 single silanols per nm²: first SiMe₂Cl₂ binds at O–H and loses Cl as HCl; and in this step HY replaces the grafted group's Cl with Y, releasing HCl", "what_changes": "the molecule HY", "here": "NH₃"}], "method": {"slab": "The slab was cut from the bulk crystal, with two sheets of tetrahedra. Its lowest layers are held at the bulk's places, and their cut bonds are capped with H. Its top was annealed with the learned potential PET-MAD-S 1.6, and r²SCAN+rVV10 then chose among several forms. The cell has r²SCAN+rVV10's own lattice constants. For this record DFT relaxed all but the 40 held atoms of the slab's 121 (Si₃₃C₂H₂₁O₆₄Cl), in a periodic cell of 12.86 by 12.86 Å at 99° (1.63 nm²) that is 27.5 Å high. Any DFT that went into making the slab beforehand, as for its lattice constants, was done in our DFT code, another plane-wave PAW code.", "dft": "Plane-wave PAW DFT in VASP 6.6.1, with a cutoff of 500 eV, the Γ point alone, Gaussian smearing of 0.01 eV and a dipole correction. Each gas is one molecule in a box, at the same cutoff. The PAW datasets are VASP's C_GW_new, Cl_h, H_GW, N_GW_new, O_GW_new and Si, whose projectors are applied in real space on slabs. Structures were converged on r²SCAN+rVV10's own forces, to 0.03 eV/Å unless a doubt says otherwise, by our optimiser, in which a learned potential only chooses the next point. Each energy is then a single point from a fresh start, with its total moment held at a whole number. Where a closed shell on a slab had orbitals that polarise easily, or a narrow gap, a start with opposed moments was tried too, and a triplet if that won, if the gap was narrow or, in r²SCAN+rVV10, if one atom had filled and empty levels close together. A molecule with a small gap was tried at other total moments. Other methods began from r²SCAN+rVV10's moments, and on a slab kept an open shell's total. The lowest state is given, and that search can miss a lower one. The values in HSE06-D3(BJ), rev-vdW-DF2 and RPBE are such single points on r²SCAN+rVV10's structures, and not those methods' own minima or saddles. RPBE has no dispersion term, so can put a state that dispersion binds, as it does a large adsorbed molecule, far too high. Short launches in RPBE start each run, seed its spins, and print the charges of r²SCAN+rVV10's orbitals, which they then hold still. Their energies and forces, of which VASP can warn, aren't used.", "search": "Paths were searched with the potential PET-MAD (PET-MAD-S 1.6, learned from r²SCAN without spin), with D3(BJ) added. From 3 choices of reacting atoms it relaxed 192 poses with the bonds half made, tried to climb from 32 of them to saddles, and drove the bonds from 20 other starts, and found 23 paths, repeats included. The choices were of these sorts: at the grafted Si, with the molecule's hydrogen going straight to the Cl; at the grafted Si, with the molecule's proton passed on by an OH bonded to one Si. A second learned potential made 159 further searches for saddles and relaxed 200 poses of the adsorbed gas. 4 of the lowest paths were then tried in DFT. The record gives one that runs downhill from the gas if there is one, and otherwise the lowest, preferring those without side reactions. Each saddle has a negative curvature in DFT, and was followed down on both sides. A lower path, or another reaction altogether, may exist. Any barrier between the gas and the path's start wasn't searched for in DFT.", "clusters": "A value “on a cluster” is the slab's in HSE06-D3(BJ), plus the named method's less HSE06-D3(BJ)'s on C2H14ClNO2Si2, which is cut from each structure around the reacting atoms, with H on its 4 cut bonds. A gas is its own cluster. Those runs are PySCF's, all-electron and scalar-relativistic (X2C), with density fitting and no counterpoise correction. The functionals are in x2c-TZVPPall with added diffuse functions, and the VV10 and rVV10 terms are evaluated on densities that were converged without them. CCSD(T) is on restricted Hartree–Fock orbitals in x2c-TZVPPall, with a frozen core, and without the empty natural orbitals that MP2 and HSE06 hardly fill. MP2 adds those orbitals and the step to x2c-QZVPPall with diffuse functions, without extrapolating. Whatever the cluster leaves out, such as most of a molecule's binding by dispersion, stays the hybrid's. As a test of the cut, the change from r²SCAN+rVV10 to HSE06-D3(BJ) in the barrier differs by 0.01 eV between cluster and slab, or 1% of that value. In six other cases, ωB97M-V's values on a cluster lay a mean 0.07 eV (6%) from its values on the whole slab in our DFT code, mostly binding more, and 0.19 eV (25%) for one adsorption.", "zero_point_terms": "They are harmonic, from the vibrations of 18 atoms at and around the reacting bonds, with all the others held. Each is for r²SCAN+rVV10's own states, and needn't suit a method whose value is between others. DFT's are from central differences of 0.03 Å, which soften the turning of an X–H, so that a free H₂'s or HF's reads up to about 200i cm⁻¹. "}, "known_errors": ["This sort of step missed our check against measurements. Against 4 measured apparent activation energies, of silanes with silica's OH and of water with Al–CH₃, with zero-point terms added, r²SCAN+rVV10 was off by 0.27 eV on average (31% of their mean size), and too low in 2. On the same structures the error was 0.26 eV (30%) in HSE06-D3(BJ), 0.28 eV (33%) in rev-vdW-DF2, 0.48 eV (56%) in RPBE. Of 5 differences over 0.3 eV between those cases, r²SCAN+rVV10 had the right sign in 3, and was off by 0.45 eV (55%) on average. One reference was measured in supercritical CO₂, and one is our slope through two measured rates. No barrier of a metal precursor, or on a nitride, was checked. As a rough test of energies, one molecule's ligand exchanges in r²SCAN+rVV10 released this share of a whole cycle's measured heat, which includes the film's condensation: 72% for Al₂O₃. These checks, and any counts of repeated searches, are from calculations in our DFT code, another code. On our DFT code's structures for 81 cases, VASP's barriers and energies differed from that code's by a mean 0.016 eV in r²SCAN+rVV10 (1.4% of their mean size), by 0.009 eV or less in HSE06-D3(BJ) and RPBE (under 1%), and by 0.031 eV in rev-vdW-DF2 (3%). In the 38 quickest of 64 cases that were repeated whole, r²SCAN+rVV10's values differed by a median 0.013 eV (1%). But three of those searches ended with another path or site, and had values up to fourfold, or 1.5 eV, apart.", "In 97 random steps of this kind, searched with one potential, a second search with twice the tries found a path more than 0.1 eV lower, or one with no barrier, in 16, where barriers averaged 0.9 eV. Three slower ones hadn't ended, and neither search can find a mechanism that wasn't among its routes.", "In our DFT code, a finer k-mesh moved barriers and reaction energies by under 0.01 eV on average (under 1%), and by 0.17 eV at most.", "Energies are electronic ones, extrapolated to no smearing, with no zero-point, thermal or entropy terms and no spin–orbit coupling. They hold for this slab and coverage, and the slab's size wasn't varied for this case."], "doubts": ["Some of these results are doubtful; see the notes after them."], "reacting_bonds": {"site_and_mechanism": "at the grafted Si, with the molecule's proton passed on by an OH bonded to one Si", "bonds_to_form": ["Si112–N122", "H123–O104", "H108–Cl121"], "bonds_to_break": ["N122–H123", "O104–H108", "Si112–Cl121"]}, "outcome": "Two saddles were found on the path. The path's largest rise is from the adsorbed complex to the products apart.", "values": [{"quantity": "barrier", "definition": "The energy of saddle 1 less that of the adsorbed complex. It's the path's largest rise from a minimum to a later saddle. The path itself starts 0.71 eV above the latter, and no barrier between those two was calculated.", "eV": {"r²SCAN+rVV10": 0.78, "CCSD(T) on a cluster": 0.89, "HSE06-D3(BJ)": 0.86, "rev-vdW-DF2": 0.8, "RPBE": 1.01, "ωB97M-V on a cluster": 0.86}, "agreement": "The slab's 3 methods with dispersion span 0.08 eV, or 10% of r²SCAN+rVV10's value.", "zero_point_term_to_add_eV": {"r²SCAN+rVV10": 0.05}}, {"quantity": "saddle's energy from the gas", "definition": "The energy of saddle 1 less that of the reactants apart. It's negative where the saddle lies below the gas's level.", "eV": {"r²SCAN+rVV10": 0.09, "CCSD(T) on a cluster": 0.21, "HSE06-D3(BJ)": 0.16, "rev-vdW-DF2": 0.12, "RPBE": 0.71, "ωB97M-V on a cluster": 0.18}, "agreement": "The slab's 3 methods with dispersion agree on the sign, and span 0.07 eV. RPBE, without dispersion, has the same sign as r²SCAN+rVV10.", "zero_point_term_to_add_eV": {"r²SCAN+rVV10": 0.16}}, {"quantity": "reverse barrier, out of an earlier well", "definition": "The energy of saddle 1 less that of intermediate 1. It's the largest such rise on the way back from the path's end. Intermediate 1 comes before the step's own change is complete, and from the path's end back to it the largest rise is only 0.03 eV in r²SCAN+rVV10.", "eV": {"r²SCAN+rVV10": 0.68, "CCSD(T) on a cluster": 0.63, "HSE06-D3(BJ)": 0.71, "rev-vdW-DF2": 0.65, "RPBE": 0.8, "ωB97M-V on a cluster": 0.64}, "agreement": "The slab's 3 methods with dispersion span 0.06 eV, or 9% of r²SCAN+rVV10's value.", "zero_point_term_to_add_eV": {"r²SCAN+rVV10": 0.05}}, {"quantity": "largest rise", "definition": "Each method's own largest rise from one state to a later one, between the reactants and the products, among the states that it calculated. In r²SCAN+rVV10 it's from the adsorbed complex to the products apart.", "eV": {"r²SCAN+rVV10": 1.03, "CCSD(T) on a cluster": 1.03, "HSE06-D3(BJ)": 1.08, "rev-vdW-DF2": 1.01, "RPBE": 1.01, "ωB97M-V on a cluster": 1.07}, "agreement": "The slab's 3 methods with dispersion span 0.07 eV, or 7% of r²SCAN+rVV10's value.", "zero_point_term_to_add_eV": {"r²SCAN+rVV10": -0.17}}, {"quantity": "adsorption energy", "definition": "The energy of the adsorbed complex less that of the reactants apart. It's negative where the gas binds, before it reacts. Only places near the reacting sites were searched.", "eV": {"r²SCAN+rVV10": -0.69, "CCSD(T) on a cluster": -0.68, "HSE06-D3(BJ)": -0.7, "rev-vdW-DF2": -0.67, "RPBE": -0.3, "ωB97M-V on a cluster": -0.68}, "agreement": "The slab's 3 methods with dispersion agree on the sign, and span 0.03 eV, or 4% of r²SCAN+rVV10's value. RPBE, without dispersion, has the same sign as r²SCAN+rVV10.", "zero_point_term_to_add_eV": {"r²SCAN+rVV10": 0.11}}, {"quantity": "reaction energy", "definition": "The energy of the products apart less that of the reactants apart. It's negative where the step releases energy. The surface after was relaxed from this path's end, and may not be in its lowest form.", "eV": {"r²SCAN+rVV10": 0.34, "CCSD(T) on a cluster": 0.35, "HSE06-D3(BJ)": 0.38, "rev-vdW-DF2": 0.34, "RPBE": 0.45, "ωB97M-V on a cluster": 0.39}, "agreement": "The slab's 3 methods with dispersion agree on the sign, and span 0.04 eV, or 12% of r²SCAN+rVV10's value. RPBE, without dispersion, has the same sign as r²SCAN+rVV10.", "zero_point_term_to_add_eV": {"r²SCAN+rVV10": -0.06}}, {"quantity": "reaction energy to the lowest product found", "definition": "The same equation's energy, to the lowest product of a separate search over sites and conformers, which a learned potential proposed and DFT relaxed. No path to that product was calculated. This case's series take this value. Its route or site, before it relaxed: at the grafted Si, with the molecule's hydrogen going straight to the Cl. In it Si112 is bonded to O98, N122, C113 and C117; N122 is bonded to H125, H124 and Si112.", "eV": {"r²SCAN+rVV10": 0.26, "HSE06-D3(BJ)": 0.3, "rev-vdW-DF2": 0.25, "RPBE": 0.35}, "agreement": "The slab's 3 methods with dispersion agree on the sign, and span 0.05 eV, or 19% of r²SCAN+rVV10's value. RPBE, without dispersion, has the same sign as r²SCAN+rVV10."}, {"quantity": "reaction energy before anything leaves", "definition": "The energy of the path's end less that of the reactants apart.", "eV": {"r²SCAN+rVV10": -0.19, "CCSD(T) on a cluster": -0.07, "HSE06-D3(BJ)": -0.16, "rev-vdW-DF2": -0.18, "RPBE": 0.27, "ωB97M-V on a cluster": -0.05}, "agreement": "The slab's 3 methods with dispersion agree on the sign, and span 0.03 eV, or 16% of r²SCAN+rVV10's value. RPBE, without dispersion, has the opposite sign to r²SCAN+rVV10.", "zero_point_term_to_add_eV": {"r²SCAN+rVV10": 0.0}}, {"quantity": "desorption energy of what leaves", "definition": "The energy of the products apart less that of the path's end. It includes the surface's relaxation afterwards, and no barrier to it was searched for.", "eV": {"r²SCAN+rVV10": 0.53, "CCSD(T) on a cluster": 0.42, "HSE06-D3(BJ)": 0.54, "rev-vdW-DF2": 0.52, "RPBE": 0.18, "ωB97M-V on a cluster": 0.44}, "agreement": "The slab's 3 methods with dispersion agree on the sign, and span 0.02 eV, or 4% of r²SCAN+rVV10's value. RPBE, without dispersion, has the same sign as r²SCAN+rVV10.", "zero_point_term_to_add_eV": {"r²SCAN+rVV10": -0.05}}], "rate_constants": {"about": "log₁₀ of rates in s⁻¹ over one saddle at one site, by harmonic transition-state theory. Each takes its method's energies, and r²SCAN+rVV10's quantum vibrations of the atoms that the zero-point terms cover, with those under 50 cm⁻¹ raised to that. The spread is that of the methods with dispersion. It isn't the whole error, since tunnelling, other paths, anharmonic motion and the other atoms' entropy are left out. None is given where a barrier is too low for the theory, or from a molecule that the method binds by under 3kT. They haven't been checked against measurements, and aren't rates of growth or etching.", "tables": [{"of": "From the gas over saddle 1. It's for a free site and an ideal gas at 1 Torr, and holds while adsorbed molecules mostly desorb again. None is given where they would mostly fill the site. The products lie above this saddle, so the whole step can be far slower.", "rates": [{"celsius": 100, "log10_per_second": {"r²SCAN+rVV10": -1.7, "CCSD(T) on a cluster": -3.4, "HSE06-D3(BJ)": -2.7, "rev-vdW-DF2": -2.2, "RPBE": -10.1, "ωB97M-V on a cluster": -3.0}, "spread_in_decades": 1.7}, {"celsius": 200, "log10_per_second": {"r²SCAN+rVV10": -1.1, "CCSD(T) on a cluster": -2.5, "HSE06-D3(BJ)": -1.9, "rev-vdW-DF2": -1.5, "RPBE": -7.8, "ωB97M-V on a cluster": -2.1}, "spread_in_decades": 1.4}, {"celsius": 300, "log10_per_second": {"r²SCAN+rVV10": -0.8, "CCSD(T) on a cluster": -1.9, "HSE06-D3(BJ)": -1.4, "rev-vdW-DF2": -1.1, "RPBE": -6.2, "ωB97M-V on a cluster": -1.6}, "spread_in_decades": 1.1}, {"celsius": 400, "log10_per_second": {"r²SCAN+rVV10": -0.5, "CCSD(T) on a cluster": -1.4, "HSE06-D3(BJ)": -1.0, "rev-vdW-DF2": -0.7, "RPBE": -5.1, "ωB97M-V on a cluster": -1.2}, "spread_in_decades": 0.9}]}, {"of": "From the adsorbed complex over saddle 1. The molecule can desorb instead, so this doesn't rank gases by how readily they react. The products lie above this saddle, so the whole step can be far slower.", "rates": [{"celsius": 100, "log10_per_second": {"r²SCAN+rVV10": 0.6, "CCSD(T) on a cluster": -1.0, "HSE06-D3(BJ)": -0.6, "rev-vdW-DF2": 0.3, "RPBE": -2.5, "ωB97M-V on a cluster": -0.6}, "spread_in_decades": 1.6}, {"celsius": 200, "log10_per_second": {"r²SCAN+rVV10": 2.8, "CCSD(T) on a cluster": 1.6, "HSE06-D3(BJ)": 2.0, "rev-vdW-DF2": 2.6, "RPBE": 0.4, "ωB97M-V on a cluster": 1.9}, "spread_in_decades": 1.2}, {"celsius": 300, "log10_per_second": {"r²SCAN+rVV10": 4.3, "CCSD(T) on a cluster": 3.3, "HSE06-D3(BJ)": 3.6, "rev-vdW-DF2": 4.1, "RPBE": 2.3, "ωB97M-V on a cluster": 3.5}, "spread_in_decades": 1.0}, {"celsius": 400, "log10_per_second": {"r²SCAN+rVV10": 5.3, "CCSD(T) on a cluster": 4.5, "HSE06-D3(BJ)": 4.7, "rev-vdW-DF2": 5.2, "RPBE": 3.6, "ωB97M-V on a cluster": 4.7}, "spread_in_decades": 0.8}]}, {"of": "Backwards from intermediate 1 over saddle 1.", "rates": [{"celsius": 100, "log10_per_second": {"r²SCAN+rVV10": 2.0, "CCSD(T) on a cluster": 2.7, "HSE06-D3(BJ)": 1.6, "rev-vdW-DF2": 2.4, "RPBE": 0.4, "ωB97M-V on a cluster": 2.5}, "spread_in_decades": 1.1}, {"celsius": 200, "log10_per_second": {"r²SCAN+rVV10": 4.1, "CCSD(T) on a cluster": 4.6, "HSE06-D3(BJ)": 3.8, "rev-vdW-DF2": 4.4, "RPBE": 2.8, "ωB97M-V on a cluster": 4.5}, "spread_in_decades": 0.8}, {"celsius": 300, "log10_per_second": {"r²SCAN+rVV10": 5.5, "CCSD(T) on a cluster": 5.9, "HSE06-D3(BJ)": 5.2, "rev-vdW-DF2": 5.7, "RPBE": 4.4, "ωB97M-V on a cluster": 5.8}, "spread_in_decades": 0.7}, {"celsius": 400, "log10_per_second": {"r²SCAN+rVV10": 6.4, "CCSD(T) on a cluster": 6.8, "HSE06-D3(BJ)": 6.2, "rev-vdW-DF2": 6.6, "RPBE": 5.5, "ωB97M-V on a cluster": 6.7}, "spread_in_decades": 0.6}]}]}, "notes": ["Where two minima follow each other on the path, the saddle between them wasn't located. They can differ in conformation or in bonding.", "HSE06-D3(BJ)'s exact exchange is on VASP's coarser grid (PRECFOCK = Fast). "], "states": {"about": "All of these are r²SCAN+rVV10's, unless a key names another method. An atom's number is its place in the cell, and a bonded neighbour is any atom within about 1.3 times the sum of the covalent radii, which at a saddle can be a mere contact. Energies count from the surface before the step, with any arriving gas far away. An imaginary wavenumber is from DFT's curvature along a direction that the optimiser's model gave, so its size is roughly a lower limit. Stiff vibrations are the harmonic ones above 1300 cm⁻¹, of the atoms around the reacting bonds alone. A slab's gap and edges are those of the whole thin slab at its k-points, surface states and underside included, so they aren't the material's own. Where a molecule has no bound empty level, its LUMO is a state of its box. The dipole is the whole cell's, and is positive where its positive end is on top. Bader's charges are from VASP's smooth valence density, in basins that critic2 found, and in tests lay up to 0.23 e from those of our DFT code (about 6% of Si's, and 10% of H's). ", "in_order": [{"state": "the surface before the step", "is": "a minimum", "lengths_Å": {"H108–Cl121": 2.39, "O104–H108": 0.96, "Si112–Cl121": 2.11}, "bonded_neighbours_Å": {"O104": "H108 0.96, Si81 1.62", "H108": "O104 0.96", "Si112": "O98 1.63, C117 1.84, C113 1.84, Cl121 2.11", "Cl121": "Si112 2.11"}, "bader_charges_e": {"O104": -1.49, "H108": 0.68, "Si112": 2.91, "Cl121": -0.76}, "gap_eV": {"r²SCAN+rVV10": 6.53, "HSE06-D3(BJ)": 7.33}, "band_edges_from_the_vacuum_eV": {"r²SCAN+rVV10": {"highest_filled": -7.8, "lowest_empty": -1.27}, "HSE06-D3(BJ)": {"highest_filled": -8.48, "lowest_empty": -1.14}}, "dipole_e_Å": 0.19}, {"state": "the arriving gas", "is": "a molecule of NH₃", "lengths_Å": {"N122–H123": 1.01}, "stiff_vibrations_per_cm": [1663, 1665, 3449, 3570, 3574], "bonded_neighbours_Å": {"N122": "H124 1.01, H123 1.01, H125 1.01", "H123": "N122 1.01"}, "bader_charges_e": {"N122": -1.23, "H123": 0.41}, "homo_lumo_gap_eV": {"r²SCAN+rVV10": 6.21, "HSE06-D3(BJ)": 6.75}}, {"state": "the adsorbed complex", "is": "a minimum off the path, the lowest that was found with the gas whole, which may lie at another site", "energy_eV": -0.69, "lengths_Å": {"N122–H123": 1.02, "N122–H101": 1.58, "H124–O104": 2.08}, "bonded_neighbours_Å": {"H101": "O97 1.03", "O104": "H108 0.97, Si81 1.62", "N122": "H125 1.01, H123 1.02, H124 1.02", "H123": "N122 1.02", "H124": "N122 1.02"}, "bader_charges_e": {"H101": 0.69, "O104": -1.47, "N122": -1.33, "H123": 0.49, "H124": 0.49, "sum over the atoms from the gas": 0.08}, "gap_eV": {"r²SCAN+rVV10": 5.87, "HSE06-D3(BJ)": 6.78}, "dipole_e_Å": 0.43}, {"state": "the path's start", "is": "a minimum", "energy_eV": 0.02, "lengths_Å": {"Si112–N122": 2.18, "H123–O104": 1.99, "H108–Cl121": 2.44, "N122–H123": 1.02, "O104–H108": 0.97, "Si112–Cl121": 2.18}}, {"state": "saddle 1", "is": "a saddle", "energy_eV": 0.09, "lengths_Å": {"Si112–N122": 2.03, "H123–O104": 1.91, "H108–Cl121": 2.24, "N122–H123": 1.03, "O104–H108": 0.98, "Si112–Cl121": 2.36}, "angles_deg": {"H123–N122–Si112": 113, "Cl121–Si112–N122": 78, "N122–H123–O104": 164, "H108–O104–H123": 80, "O104–H108–Cl121": 150, "Si112–Cl121–H108": 102}, "bonded_neighbours_Å": {"O104": "H108 0.98, Si81 1.62", "H108": "O104 0.98", "Si112": "O98 1.65, C113 1.88, C117 1.89, N122 2.03, Cl121 2.36", "Cl121": "Si112 2.36", "N122": "H124 1.02, H125 1.02, H123 1.03, Si112 2.03", "H123": "N122 1.03"}, "bader_charges_e": {"O104": -1.47, "H108": 0.66, "Si112": 2.91, "Cl121": -0.75, "N122": -1.43, "H123": 0.53}, "gap_eV": {"r²SCAN+rVV10": 5.21, "HSE06-D3(BJ)": 5.91}, "dipole_e_Å": 0.09}, {"state": "intermediate 1", "is": "a minimum", "energy_eV": -0.59, "lengths_Å": {"Si112–N122": 1.84, "H123–O104": 2.21, "H108–Cl121": 2.1, "N122–H123": 1.03, "O104–H108": 0.99, "Si112–Cl121": 3.84}, "bonded_neighbours_Å": {"O104": "H108 0.99, Si81 1.62", "H108": "O104 0.99", "Si112": "O98 1.62, C113 1.83, C117 1.84, N122 1.84", "Cl121": "none", "N122": "H125 1.02, H123 1.03, H124 1.08, Si112 1.84", "H123": "N122 1.03"}, "bader_charges_e": {"O104": -1.49, "H108": 0.66, "Si112": 2.96, "Cl121": -0.74, "N122": -1.54, "H123": 0.52}, "gap_eV": {"r²SCAN+rVV10": 5.39, "HSE06-D3(BJ)": 6.04}, "dipole_e_Å": 0.31}, {"state": "intermediate 2", "is": "a minimum", "energy_eV": -0.43, "lengths_Å": {"Si112–N122": 1.86, "H123–O104": 1.64, "H108–Cl121": 1.87, "N122–H123": 1.06, "O104–H108": 1.03, "Si112–Cl121": 4.04}}, {"state": "saddle 2", "is": "a saddle", "energy_eV": -0.16, "lengths_Å": {"Si112–N122": 1.78, "H123–O104": 1.12, "H108–Cl121": 1.48, "N122–H123": 1.42, "O104–H108": 1.3, "Si112–Cl121": 4.32}, "angles_deg": {"H123–N122–Si112": 115, "Cl121–Si112–N122": 70, "N122–H123–O104": 173, "H108–O104–H123": 102, "O104–H108–Cl121": 176, "Si112–Cl121–H108": 58}, "imaginary_wavenumber_per_cm": 513, "bonded_neighbours_Å": {"O104": "H123 1.12, Si81 1.63", "H108": "Cl121 1.48", "Si112": "O98 1.65, N122 1.78, C113 1.84, C117 1.85", "Cl121": "H108 1.48", "N122": "H124 1.02, H125 1.02, Si112 1.78", "H123": "O104 1.12"}, "bader_charges_e": {"O104": -1.45, "H108": 0.51, "Si112": 2.96, "Cl121": -0.61, "N122": -1.62, "H123": 0.64}, "gap_eV": {"r²SCAN+rVV10": 5.7, "HSE06-D3(BJ)": 6.51}, "dipole_e_Å": 0.09}, {"state": "the path's end", "is": "a minimum", "energy_eV": -0.19, "lengths_Å": {"Si112–N122": 1.76, "H123–O104": 1.03, "H108–Cl121": 1.35, "N122–H123": 1.65, "O104–H108": 1.6, "Si112–Cl121": 4.5}, "bonded_neighbours_Å": {"O104": "H123 1.03, Si81 1.62", "H108": "Cl121 1.35", "Si112": "O98 1.65, N122 1.76, C113 1.85, C117 1.85", "Cl121": "H108 1.35", "N122": "H124 1.02, H125 1.02, Si112 1.76", "H123": "O104 1.03"}, "bader_charges_e": {"O104": -1.5, "H108": 0.43, "Si112": 2.97, "Cl121": -0.48, "N122": -1.63, "H123": 0.69}, "gap_eV": {"r²SCAN+rVV10": 5.92, "HSE06-D3(BJ)": 6.75}, "dipole_e_Å": 0.17}, {"state": "the surface after the step", "is": "a minimum", "lengths_Å": {"Si112–N122": 1.74, "H123–O104": 0.99, "N122–H123": 1.77}, "bonded_neighbours_Å": {"O104": "H123 0.99, Si81 1.60", "Si112": "O98 1.66, N122 1.74, C113 1.85, C117 1.85", "N122": "H124 1.01, H125 1.02, Si112 1.74", "H123": "O104 0.99"}, "bader_charges_e": {"O104": -1.52, "Si112": 2.97, "N122": -1.65, "H123": 0.69}, "gap_eV": {"r²SCAN+rVV10": 5.71, "HSE06-D3(BJ)": 6.55}, "band_edges_from_the_vacuum_eV": {"r²SCAN+rVV10": {"highest_filled": -6.88, "lowest_empty": -1.17}, "HSE06-D3(BJ)": {"highest_filled": -7.6, "lowest_empty": -1.05}}, "dipole_e_Å": 0.3}, {"state": "the leaving gas", "is": "a molecule of HCl", "lengths_Å": {"H108–Cl121": 1.28}, "stiff_vibrations_per_cm": [2972], "bonded_neighbours_Å": {"H108": "Cl121 1.28", "Cl121": "H108 1.28"}, "bader_charges_e": {"H108": 0.29, "Cl121": -0.29}, "homo_lumo_gap_eV": {"r²SCAN+rVV10": 7.8, "HSE06-D3(BJ)": 8.31}}]}, "structures": {"about": "Positions in Å of the reacting groups and the atoms that hold them, with the vacuum along +z. The slab is periodic in its plane, so two bonded atoms may be printed a cell apart. The minima and saddles are r²SCAN+rVV10's.", "the path's start": "Si81 5.13 12.29 12.81; O98 1.20 11.15 13.82; O104 4.91 11.63 14.28; H108 4.45 12.16 14.94; Si112 1.06 11.05 15.47; C113 -0.39 12.25 15.68; C117 0.36 9.55 16.34; Cl121 2.50 12.39 16.40; N122 2.83 9.79 15.31; H123 3.60 10.22 14.80; H124 3.20 9.53 16.22; H125 2.63 8.92 14.82", "saddle 1": "Si81 5.11 12.30 12.81; O98 1.23 11.24 13.77; O104 4.90 11.65 14.28; H108 4.42 12.20 14.93; Si112 1.11 10.92 15.38; C113 -0.27 12.03 15.99; C117 0.29 9.26 15.76; Cl121 2.61 12.54 16.22; N122 2.86 9.89 15.38; H123 3.61 10.38 14.87; H124 3.21 9.74 16.33; H125 2.76 8.98 14.94", "saddle 2": "Si81 5.10 12.32 12.83; O98 1.31 11.10 13.88; O104 4.84 11.87 14.37; H108 4.41 12.91 15.03; Si112 1.60 10.43 15.35; C113 1.25 11.65 16.68; C117 0.61 8.88 15.55; Cl121 3.85 14.10 15.72; N122 3.34 10.08 15.34; H123 4.16 11.07 14.73; H124 3.73 9.99 16.28; H125 3.62 9.23 14.84", "the path's end": "Si81 5.11 12.30 12.83; O98 1.29 11.13 13.86; O104 4.92 11.83 14.37; H108 4.42 13.12 15.18; Si112 1.53 10.45 15.35; C113 1.21 11.72 16.65; C117 0.43 8.97 15.53; Cl121 3.93 14.23 15.78; N122 3.24 10.04 15.39; H123 4.24 11.13 14.68; H124 3.63 9.95 16.33; H125 3.53 9.20 14.88"}, "notes_on_the_results": {"doubts": ["The path's start lies 0.71 eV above the adsorbed complex. No path up to it was converged, so a higher saddle may lie there. Or a much easier way may start from that complex."]}, "run_times": ["search for the lowest product with the learned potential PET-MAD and D3(BJ), 2 runs (123 to 125 atoms): 840 to 990 s each on 16 vCPUs (AMD EPYC).", "first guesses at the step's saddles with the learned potential PET-MAD and D3(BJ), 2 runs (123 to 125 atoms): 451 to 537 s each on 16 vCPUs (AMD EPYC).", "relaxations with a learned potential, and not DFT, 3 runs (121 to 125 atoms): 32 to 42 s each on one shared H100.", "checks of the proposed structures with the learned potential PET-MAD and D3(BJ), 3 runs (123 to 125 atoms): 33 to 308 s each on 8 vCPUs (AMD EPYC, Intel Xeon).", "search for the step's paths with the learned potential PET-MAD and D3(BJ) (125 atoms): 5,206 s on 16 vCPUs (AMD EPYC).", "searches for saddles and their ends with a learned potential, and not DFT, 3 runs (125 atoms): 51 to 345 s each on one shared H100.", "single points of a molecule or a capped cluster in HSE06-D3(BJ), ωB97M-V, r²SCAN+rVV10, in a triple-zeta basis, in PySCF, 9 runs (2 to 22 atoms): 7 to 184 s each on 8 vCPUs (AMD EPYC, Intel Xeon).", "CCSD(T) of a molecule or a capped cluster in a triple-zeta basis, with MP2 in a quadruple-zeta one, in PySCF, 7 runs (18 to 22 atoms): 203 to 672 s each on 16 vCPUs (AMD EPYC, Intel Xeon).", "CCSD(T) of a molecule or a capped cluster in a triple-zeta basis, with MP2 in a quadruple-zeta one, in PySCF, 2 runs (2 to 4 atoms): 6 to 7 s each on 8 vCPUs (AMD EPYC, Intel Xeon)."]}